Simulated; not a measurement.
{"formula": "NaAuNpTe3", "space_group": "Cmcm", "property": "effective masses", "method": {"name": "r²SCAN+rVV10 without spin–orbit coupling or phonons, as the bare bands' conductivity masses, averaged over each edge's carriers at 300 K", "program": "The DFT code and BoltzTraP2 26.3.1", "known_error": "We have no test on magnets or on f bands, whose masses depend strongly on the functional."}, "notes": ["A carrier's mass is the harmonic mean over directions.", "The distance to the next band is the least at one k-point, among the states within 0.1 eV of the edge.", "The moments are held in their order, which a real crystal may have lost at 300 K. Another order, even of nearly the same energy, can halve or double a heavy mass.", "In reality an actinide's 5f bands are much changed by spin–orbit coupling and by correlation, which are left out, so the figures for any edge that is made of them are only a rough guide.", "The remaining notes are on the crystal's structure and ground state.", "A partly filled 5f shell has several states in r²SCAN, and a calculation can end in one that is up to 0.1 eV per atom above the lowest, with another gap and another ranking of the magnetic orders.", "The ground state's moments on neptunium are the spins alone, without the orbital moments that spin–orbit coupling brings. The real moments on neptunium, and their order, may be quite different, or they may vanish.", "Without spin–orbit coupling, a narrow gap in r²SCAN+rVV10 of a compound of Sb, Te, Hg or Tl can be too wide as well as too narrow.", "r²SCAN+rVV10 can choose the wrong magnetic order, or give one to a crystal that really has none."], "caution": "Some of these results are doubtful; see the notes after them.", "values": {"electron_mass_mₑ": 2.7, "electron_masses_by_direction_mₑ": {"along a": 1.6, "along c": 3.2, "along b": 6.2}, "electron_density_of_states_mass_mₑ": 4.6, "effective_density_of_conduction_states_at_300_K_per_cm3": 2.5e+20, "distance_to_the_next_conduction_band_of_its_spin_eV": 0.0, "hole_mass_mₑ": 1.3, "hole_masses_by_direction_mₑ": {"along a": 0.55, "along c": 2.4, "along b": 30}, "hole_density_of_states_mass_mₑ": 3.7, "effective_density_of_valence_states_at_300_K_per_cm3": 1.8e+20, "distance_to_the_next_valence_band_of_its_spin_eV": 0.02}, "structure": {"cell": {"a": 4.292, "b": 14.727, "c": 11.233}, "sites": [["Na", "4c", 0, 0.2276, 0.25], ["Au", "4c", 0, 0.5295, 0.25], ["Np", "4a", 0, 0, 0], ["Te", "4c", 0, 0.91, 0.25], ["Te", "8f", 0, 0.3571, 0.5575]], "relaxed_in": "r²SCAN+rVV10", "starting_structure": "a calculated one from the Open Quantum Materials Database"}, "ground_state": {"method": "r²SCAN+rVV10", "program": "dft", "energy_above_hull_meV_per_atom": 41, "magnetic_order": "antiferromagnetic"}, "notes_on_the_results": {"notes": ["The gap of these bands, 0.46 eV, is well under HSE06's, 0.77, so their edges may be other states than the real ones, or have other shapes.", "The magnetic cell is twice as large as the crystal's primitive cell. That folds the bands, so the next band can be the same one, brought from another wavevector.", "The remaining notes are on the crystal's structure and ground state.", "The ground state's band edges weren't searched for again with spin–orbit coupling, so its gap with that may be too wide."]}, "run_times": {"this_property": ["r²SCAN+rVV10 single point with band energies, 7 runs (24 atoms, 144 k-points, spin-polarised): from 2.1 min (bands at 2 k-points) to 17 min (bands at 320 k-points) on 16 vCPUs, summing to 72 min.", "BoltzTraP2, band interpolation and Boltzmann transport (24 atoms, 24 bands, 600 irreducible k-points): 29 s on 4 vCPUs (AMD EPYC).", "Together these used 19 vCPU-hours."]}}